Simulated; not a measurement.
{"formula": "GaTiSe3", "space_group": "Pnma", "property": "refractive index and optical absorption", "method": {"name": "r²SCAN+rVV10 by independent particles, moved to HSE06's gap, without excitons, local fields, phonons or spin–orbit coupling", "program": "dft", "known_error": "Our tests don't cover a spectrum that fails its checks."}, "notes": ["HSE06 can hold up moments and open a false gap in a compound that is really a metal, as many with one d electron or a mixed valence are.", "Coordinates of k are in the reciprocal axes of the conventional cell.", "The remaining notes are on the crystal's structure and ground state.", "r²SCAN+rVV10 can choose the wrong magnetic order, or give one to a crystal that really has none."], "caution": "Some of these results are doubtful; see the notes after them.", "values": {"refractive_index_at_589_nm": null, "onset_of_direct_absorption_at_1_per_μm_eV": null}, "structure": {"cell": {"a": 10.404, "b": 3.723, "c": 12.531}, "sites": [["Ga", "4c", 0.2081, 0.25, 0.2106], ["Ti", "4c", 0.4213, 0.25, 0.9025], ["Se", "4c", 0.2551, 0.25, 0.3961], ["Se", "4c", 0.4055, 0.25, 0.1043], ["Se", "4c", 0.4303, 0.25, 0.6798]], "relaxed_in": "r²SCAN+rVV10", "starting_structure": "a calculated one from the Open Quantum Materials Database"}, "ground_state": {"method": "r²SCAN+rVV10", "program": "dft", "energy_above_hull_meV_per_atom": 58, "magnetic_order": "antiferromagnetic"}, "notes_on_the_results": {"notes": ["The unshifted direct gap is under 0.15 eV. The dipoles grow as one over that gap, and a shift doesn't shrink them, so the absorption near the edge can be far too high. So none of the figures in these notes is given as a value.", "Optical spectrum by independent particles, in the DFT code with r²SCAN+rVV10, without excitons, local fields, phonons or spin–orbit coupling. Every transition is moved up by 1.13 eV, which makes the least direct gap 1.24 eV, as in HSE06. The band gap in HSE06 is 1.18 eV, and without phonons nothing is absorbed between the two.", "The transition across r²SCAN+rVV10's least direct gap, at a point near k = (0, 0.06, 0.5), is weak: its Kane energy 2|p|²/m is 0.21 eV, as a mean over polarisations (0.07 along a, 0.55 along b and 0.00 along c). That is summed over the 2 transitions within about 0.03 eV of the lowest. The first one at that point whose mean Kane energy is 1 eV or more lies 2.59 eV higher. But absorption is strong just above that gap, from transitions at other k-points, so this one doesn't describe the edge, which is given no Kane energy.", "Averaged over polarisations, absorption reaches 1 per μm (10⁴ cm⁻¹) at 1.24 eV, which is 0.06 eV above the band gap of 1.18 eV, and 10 per μm at 1.24 eV. At 589 nm (2.10 eV) it is 35 per μm.", "The polarisations' onsets lie close together: their spread, from where one reaches 1 per μm to where all do, is 0.02 eV.", "Up to 8 eV, the mean ε₂, smoothed by 0.1 eV, has peaks of 35 at 1.3 eV, 11 at 2.2 eV and 8.4 at 5.4 eV.", "With the ions held, the mean permittivity is 13.90 in the static limit, for a long-wave index of 3.73 and a birefringence of 1.698. At 589 nm the mean refractive index is 3.41 (3.85 along a, 2.30 along b and 3.93 along c), with a birefringence of 1.631. That photon's energy lies above the direct gap, so the index there is the real part of a complex one, and can change fast with the wavelength. The mean index doesn't rise from 656 nm to 486, where it is 3.50 and 1.55, so it has no Abbe number.", "Sunlight (AM1.5G) offers 40.9 mA/cm² above the band gap of 1.18 eV, of which a film 500 nm thick on a mirror, with no reflection at its front, absorbs 38.2 by direct transitions. With only the radiative loss of a perfect absorber with that gap, the film's efficiency would be 31.2%.", "The shift exceeds the gap that it corrects, so the strength of the absorption near the edge is uncertain. In a magnet one shift for all transitions is crude, and those within an ion's own shell, which colour many such crystals, are missing.", "The remaining notes are on the crystal's structure and ground state.", "Calculated moments can open a gap as narrow as this crystal's in one that is really a metal, as r²SCAN's do in TaSe₂, though a real gap may also be wider."]}, "run_times": {"this_property": ["HSE06 single point with band energies, 2 runs (20 atoms, 24 k-points, spin-polarised): 2.5 min (bands at 10 k-points) and 2.6 min (bands at 9 k-points) on 32 vCPUs (AMD EPYC).", "PBEsol+U single point, 2 runs (20 atoms, 6 k-points, spin-polarised): 15 to 18 s each on 4 vCPUs (AMD EPYC).", "PBEsol+U search for the lowest filling of the orbitals (20 atoms, 6 k-points, spin-polarised, light settings): 9.4 min on 4 vCPUs (AMD EPYC).", "r²SCAN+rVV10 single point with independent-particle optics (20 atoms, 84 k-points, 42-point k-mesh for the optics, 255 bands, k·p interpolation between the k-points, spin-polarised): 88 s on 16 vCPUs (AMD EPYC).", "r²SCAN+rVV10 single point with independent-particle optics (20 atoms, 84 k-points, 1 k-point for the optics, 46 empty bands, spin-polarised): 1.8 min on 16 vCPUs (AMD EPYC).", "Together these used 4.3 vCPU-hours."]}}